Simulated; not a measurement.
{"title": "A matched pair for the selective deposition of HfO₂: HfCl₄, with no inhibitor, on Ir(111) and on SiO₂", "precursor": "HfCl₄ [hafnium tetrachloride]", "series": ["Selective deposition: HfCl₄ [hafnium tetrachloride], with no inhibitor, on two surfaces. The first is each member in turn, and the second is amorphous SiO₂ with 4.1 OH per nm²", "Selective deposition: each precursor, with no inhibitor, on two surfaces. The first is bare Ir(111), and the second is amorphous SiO₂ with 4.1 OH per nm²"], "method": "Plane-wave PAW DFT, on periodic slabs. Learned potentials quenched any glass and proposed the poses and paths, and r²SCAN+rVV10 refined the lowest, so it gives the structures, bond lengths and charges. The other functionals' energies are single points on those structures, with hybrids only where the slab has a gap. A lower pose or path may exist, and only a few sorts of first reaction were searched.", "known_errors": "Such calculations failed our test of whether they predict a measured selectivity. A kinetic rule, which we fixed beforehand, turned their energies into a call of growth on one surface, on the other, or with no selectivity. It was right for 22 of 50 published cases (44%), where always saying “no selectivity” is right for 25. Of the 25 selective cases it got 6 and had 3 backwards, and it called 9 of the other 25 selective. Where all the functionals agreed it was right for 19 of 38. On 24 further cases it got 11, as does that same guess. This tests the slabs, the energies and that rule together, and says nothing of any one energy's accuracy. The simpler comparisons of rates that are given here weren't tested themselves, and neither they nor the methods' agreement should be read as a forecast of whether or where a film grows. Each surface is one small, ideal patch, which is taken to stay as it is. A rate is that of the most reactive site that was found, however scarce, so a face with few such sites can seem as reactive as one with many. Steps, grain boundaries, dirt, later reactions, the precursor's decomposition in the gas and the growth of nuclei are left out, so a ratio of first steps' rates isn't a film's selectivity. This method's transition states missed our check against measurements: r²SCAN+rVV10 put 18 of 19, mostly of small molecules on silicon and metals, lower against the gas than experiments do, and was off by 0.38 eV on average (76% of their mean size, or 3.7 decades in a rate at 250 °C), and rev-vdW-DF2 by 0.30 eV (59%). A second check judged r²SCAN+rVV10's mean errors by pass marks that we fixed beforehand. Its measurements are mostly of small molecules, and its desorptions mostly of weakly bound ones, near 200 K. The 55 free-energy barriers to desorption from metals were 22% off, mostly too high, which passes, but is no better than guessing one value for all (rev-vdW-DF2 was 30% off, mostly too low, and misses). Without Au and Ag r²SCAN+rVV10's error is 32%, which would miss. The 31 on bare oxides and graphite were 18% off, which passes (rev-vdW-DF2 was 29% off, and misses). The 20 prefactors of desorption were 1.5 decades off, mostly too high, which only just passes, but is no better than guessing one value for all. The 16 free-energy barriers to a first reaction on metals were 26% off, mostly too low, which misses (rev-vdW-DF2 was 26% off, mostly too low, and misses). The 14 free-energy barriers to a layer's decomposition on metals were 51% off, mostly too high, which misses, and is no better than guessing one value for all (rev-vdW-DF2 was 50% off, and misses). The worst was four times too high, in a perfect layer that left its fragments no free site, and 3 more layers gave no value. The 10 chances that a precursor reacts at a collision were 4.2 decades off, too high in 8, which misses, and is no better than guessing one value for all (rev-vdW-DF2 was 4.0 decades off, too high in 8, and misses). About half of those references are our estimates from the dose that saturates a face, whereas the calculation is for its best site. The 12 chances that H₂ or CH₄ reacts at a collision with a metal were 1.6 decades off, too high in 12, which passes (rev-vdW-DF2 was 1.0 decades off, too high in 10, and passes). The 43 full layers' densities were 27% off, which misses. On metals the outcome was right for 42 of 43 molecules that react on heating, and 18 of 27 that leave whole, which misses. Another 5 of its slowest cases hadn't ended. No rate was checked for a precursor of Mo, Ru or Hf, on a native oxide, or for any precursor on a layer. The SiO₂ slab isn't in its lowest form. The values here count from the slab as it was prepared, unless they say otherwise.", "definitions": "Energies are electronic ones, in eV, with no zero-point term. A binding energy, a top and a reaction energy count from the surface and the molecule apart, and are negative where they lie lower. A reaction's top is its highest saddle, or what stands in for one, and its products may lie higher still. Its barrier is that top above the whole molecule's bound state, as it's given. No barrier was searched between that state and the gas or a path's start, so the desorption barrier is taken as the binding's size. A reaction's values are those of the site where its path was followed, and its product may lie lower at another. A table of the fastest reaction's rates takes each method's own fastest at each temperature. A star marks what is bound to the surface, and ·H a molecule or ligand that has taken up a hydrogen.", "rates": {"about": "Rates are by transition-state theory, from each named method's energies on r²SCAN+rVV10's structures, with a value for each temperature. The spread is the range of the methods' logarithms. rev-vdW-DF2 and optB88-vdW are close kin, so their agreement shows little. Gases are ideal, with their translation, rigid rotation, symmetry number and spin. Calculated vibrations are r²SCAN+rVV10's harmonic ones, of the whole molecule and of the surface's light atoms that it engages. A small imaginary one counts as real, and any under 50 cm⁻¹ is raised to that. Every site is taken to cover 0.2 nm², to match the calculated one, to ignore its neighbours and to trap each molecule that strikes it while it's empty. Desorption follows from that by detailed balance. “At once” marks a constant over kT/h, about 10¹³ s⁻¹, where this theory fails and no spread is given. A reaction's rate is how fast an unreacted site is converted for good, if that were its only reaction. A product can fall back until its by-product leaves, or until a further step uses it up, which is assumed to take a second. Only the time that a site spends unreacted is counted, so a rate can exceed that step's. The rate includes the wait for a molecule, so it can't exceed the collisions, and methods that all reach that limit may still differ on the barrier. Tunnelling, other conformers and a weakly bound molecule's free gliding are left out, so the spread isn't the whole error. These are single steps on an ideal face, and not rates of growth.", "celsius": [150, 250, 350], "pressures_Pa": {"precursor": 10}}, "surfaces": {"Ir(111)": {"is": "bare Ir(111)", "work_function_eV": {"r²SCAN+rVV10": 5.63}}, "SiO₂": {"is": "amorphous SiO₂ with 4.1 OH per nm²", "note": "This is one patch of 1.5 nm² of one glass, whose sites differ from each other and from other patches'. It has strained small rings, and hollows about 5 Å deep.", "slab's_band_edges_from_the_vacuum_eV": {"r²SCAN+rVV10": {"highest_filled": -8.15, "lowest_empty": -1.93}, "HSE06-D3(BJ)": {"highest_filled": -9.09, "lowest_empty": -1.75}}}}, "precursor_on_the_clean_surfaces": {"Ir(111)": {"cell": "1.02 nm², 64 atoms before the gas, 3×3 k-points and 570 eV", "whole_molecule": {"held_by": "4 bonds between its Hf and the face's Ir and 3 bonds between its Cl and the face's Ir", "shortest_distances_Å": {"its Hf to the face's Ir": 2.54, "its Cl to the face's Ir": 2.46}, "its_most_stretched_bond": "Hf–Cl, by 9%", "bader_charge_of_the_bound_molecule_e": 0.0, "binding_energy_eV": {"r²SCAN+rVV10": -2.29, "rev-vdW-DF2": -1.74, "optB88-vdW": -1.71, "spread": "0.58 eV (25%)"}, "vibrations": "calculated", "desorption": {"log10_prefactor_per_second_at_250_C": 17.5, "log10_rate_constant_per_second": {"r²SCAN+rVV10": [-8.5, -3.5, -0.2], "rev-vdW-DF2": [-1.9, 1.8, 4.3], "optB88-vdW": [-1.6, 2.1, 4.5], "spread": [6.9, 5.6, 4.7]}}}, "fastest_reaction_by_r²SCAN+rVV10_at_250_C": {"equation": "HfCl₄ → HfCl₃* + Cl*", "doubts": ["Some of these results are doubtful; see the notes after them."], "sort": "scission of its Hf–Cl bond", "lengths_at_its_top_Å": {"Hf–Cl, parting": 3.16}, "bader_charge_of_the_gas's_atoms_at_its_end_e": 0.08, "barrier_eV": {"r²SCAN+rVV10": 0.51, "rev-vdW-DF2": 0.43, "optB88-vdW": 0.42, "spread": "0.09 eV (18%)"}, "top_eV": {"r²SCAN+rVV10": -1.78, "rev-vdW-DF2": -1.31, "optB88-vdW": -1.29, "spread": "0.49 eV (28%)"}, "reaction_energy_eV": {"r²SCAN+rVV10": -1.88, "rev-vdW-DF2": -1.38, "optB88-vdW": -1.35, "spread": "0.53 eV (28%)"}, "vibrations": "calculated", "log10_prefactor_per_second_at_250_C": 13.3, "notes_on_the_results": {"doubts": ["By r²SCAN+rVV10 at 250 °C its product mostly falls back, so its rate rests on the assumed further step, and would be higher if that is quicker, as when its parts move apart on the metal or one of them desorbs."]}}, "log10_rate_of_the_fastest_reaction_per_site_per_second": {"r²SCAN+rVV10": [-3.9, -3.0, -2.4], "rev-vdW-DF2": [-3.2, -2.4, -2.3], "optB88-vdW": [-3.3, -2.5, -2.5], "spread": [0.7, 0.6, 0.2]}}, "SiO₂": {"cell": "1.45 nm², 101 atoms before the gas, 1×1 k-points and 540 eV", "whole_molecule": {"held_by": "2 bonds between its Hf and the face's O and 2 hydrogen bonds between its Cl and the face's H", "shortest_distances_Å": {"its Hf to the face's O": 2.32, "its Cl to the face's H": 2.36}, "its_most_stretched_bond": "Hf–Cl, by 6%", "bader_charge_of_the_bound_molecule_e": -0.04, "binding_energy_eV": {"r²SCAN+rVV10": -1.32, "rev-vdW-DF2": -1.03, "optB88-vdW": -1.28, "HSE06-D3(BJ)": -1.36, "ωB97M-V": -1.44, "spread": "0.41 eV (31%)"}, "vibrations": "calculated", "desorption": {"log10_prefactor_per_second_at_250_C": 17.4, "log10_rate_constant_per_second": {"r²SCAN+rVV10": [3.0, 5.7, 7.6], "rev-vdW-DF2": [6.4, 8.5, 9.9], "optB88-vdW": [3.5, 6.2, 8.0], "HSE06-D3(BJ)": [2.5, 5.4, 7.3], "ωB97M-V": [1.6, 4.6, 6.7], "spread": [4.8, 3.9, 3.2]}}}, "fastest_reaction_by_r²SCAN+rVV10_at_250_C": {"equation": "O–H* + HfCl₄ → O–HfCl₃* + HCl", "sort": "exchange of its Cl with the face's O–H", "lengths_at_its_top_Å": {"O–H, parting": 1.39, "H–Cl, forming": 1.43, "Hf–O, forming": 2.1}, "barrier_eV": {"r²SCAN+rVV10": 0.59, "rev-vdW-DF2": 0.57, "optB88-vdW": 0.59, "HSE06-D3(BJ)": 0.63, "ωB97M-V": 0.72, "spread": "0.15 eV (25%)"}, "top_eV": {"r²SCAN+rVV10": -0.73, "rev-vdW-DF2": -0.47, "optB88-vdW": -0.69, "HSE06-D3(BJ)": -0.73, "ωB97M-V": -0.72, "spread": "0.26 eV (36%)"}, "reaction_energy_with_the_by_product_in_the_gas_eV": {"r²SCAN+rVV10": -0.56, "rev-vdW-DF2": -0.43, "optB88-vdW": -0.59, "HSE06-D3(BJ)": -0.66, "ωB97M-V": -0.67, "spread": "0.24 eV (43%)"}, "desorption_barrier_of_the_by_product_eV": {"r²SCAN+rVV10": 0.5, "rev-vdW-DF2": 0.4, "optB88-vdW": 0.49, "HSE06-D3(BJ)": 0.43, "ωB97M-V": 0.49, "spread": "0.10 eV (20%)"}, "vibrations": "calculated", "log10_prefactor_per_second_at_250_C": 12.5}, "log10_rate_of_the_fastest_reaction_per_site_per_second": {"r²SCAN+rVV10": [4.2, 4.1, 4.0], "rev-vdW-DF2": [4.1, 3.7, 3.1], "optB88-vdW": [4.2, 4.1, 4.0], "HSE06-D3(BJ)": [4.2, 4.1, 4.0], "ωB97M-V": [4.1, 4.1, 4.0], "spread": [0.1, 0.4, 0.9]}}}, "comparison": {"about": "These are calculated steps on ideal slabs, and no forecast of whether or where a film grows, even where the methods agree. A rule that we built on such steps called 22 of 50 published cases of selective deposition rightly (44%), where always saying “no selectivity” gets 25. What follows comes from the same states as the rates above. The precursor's uptake is how often an empty site gains it for at least a second. Where the bound molecule stays that long, every collision is assumed to count, less any that a calculated saddle before that state turns back. Otherwise it's the collisions times the chance of its likeliest reaction that leaves its central atom there. It has a range where a product can fall back or carry that atom off, or where the whole molecule, if it ignored its neighbours, would fill most sites but leaves within a second, as the further step that uses that state up takes a second or no time. Where r²SCAN+rVV10 has a by-product leave within that second, its calculated exit is the further step, and gives no range.", "log10_of_the_precursor's_uptake_on_Ir(111)_over_that_on_SiO₂": {"r²SCAN+rVV10": [0.0, 0.0, 0.0], "rev-vdW-DF2": [0.1, "-3.8 to 0.4", "-5.2 to 1.0"], "optB88-vdW": [0.0, "-4.6 to 0.0", "-6.4 to 0.1"], "spread": [0.1, 4.6, 6.4]}, "at_250_C": "By r²SCAN+rVV10, on Ir(111) the precursor binds by 2.3 eV and stays, and is assumed to be taken up at every collision, which is an upper limit, as any barrier on its way in is left out. On SiO₂ the precursor is taken up by reacting (O–H* + HfCl₄ → O–HfCl₃* + HCl), at about 10^4 s⁻¹. Its calculated uptake is within tenfold on the two by r²SCAN+rVV10, but left undecided between the two by rev-vdW-DF2 and optB88-vdW. It's over 1 s⁻¹ on both by r²SCAN+rVV10."}, "run_times": {"about": "Measured hours of all the calculations that this pair draws on, most of which other records share. A card is a GPU.", "programs": ["dft", "dft", "PET-MAD-S 1.6.0", "simple-dftd3 1.7"], "r²SCAN+rVV10": {"core_hours": 143.52}, "rev-vdW-DF2": {"core_hours": 14.34}, "optB88-vdW": {"core_hours": 13.4}, "HSE06-D3(BJ)": {"core_hours": 0.09, "card_hours": 0.02}, "ωB97M-V": {"core_hours": 0.2, "card_hours": 0.05}, "searches, and other runs": {"core_hours": 55.2, "card_hours": 0.03}}}